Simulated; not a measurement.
{"step": "NH* + O* → OH* + N*", "face": "Ti₅Si₃(0001)", "about": "Part of a network of reactions for the thermal atomic layer deposition of Ti5Si3 on itself. The slab was cut from the crystal at rev-vdW-DF2's lattice (a = 7.444, c = 5.105 Å), and is 7.7 Å thick, with its lowest 53% of atoms held and Si and Ti outermost. In rev-vdW-DF2 it had the lowest surface energy of 13 endings of 3 low-index faces that aren't polar, each in its smallest cell, at chemical potentials midway between those of the film's equilibria with its two neighbouring solids. It's a magnet in rev-vdW-DF2, with up to 0.3 μB on an atom, and the learned potentials that proposed its structures take no spin. In rev-vdW-DF2's tests of this slab with Cl, CO and an adatom, a finer k-mesh than the energies' moved an energy of adsorption by up to 0.005 eV (0.2%), and more held layers by 0.08 eV (3.8%), where the percentages are of those energies' mean size. The moments lie in the slab's held underside, and the calculated crystal has none. They vary by a few μB a cell with the method and the k-mesh, at little cost in energy. r²SCAN+rVV10 would make the clean slab a stronger magnet, and 10 meV an atom lower than without spin, but that state isn't used.", "method": "Plane-wave PAW DFT in our DFT code. rev-vdW-DF2 made the structures and vibrations, from starts that learned potentials proposed, and r²SCAN+rVV10, optB88-vdW and RPBE are single points on those structures. optB88-vdW is close kin to rev-vdW-DF2, so their agreement shows little, and RPBE has no dispersion, so it binds large fragments too weakly. A star marks what is adsorbed. Each fragment is alone in its cell on a clean face, where a film that grows is crowded and rough. Energies are electronic, with no zero-point energy unless they say so. The slab is Ti54Si36, with its lowest 48 atoms held, in a cell of 1.44 nm² by 25 Å, with a dipole correction. Its k-mesh is 2×2 shifted for structures and 3×3 shifted for energies, which are extrapolated from a Gaussian smearing of 0.2 eV. Each energy had a search for lower electronic states. rev-vdW-DF2's also tested for a magnet, and the other methods have spin only where it found one. Wavenumbers are with the slab held still, so by the reduced mass the stretch of a bond to one of its atoms is too low, by up to about half where that atom is much the lighter. Reactants and products are each at their lowest found, and apart, from runs that aren't among those timed here. Atoms count as bonded within 1.22 times the sum of their covalent radii plus 0.1 Å, and hollows of different stacking aren't told apart.", "search": "The learned potential PET-MAD began 18 scans and 40 guesses with the bonds half made, and refined the lowest, which it also tried at 24 other places. Another learned potential climbed from 32 copies of the lowest tops. DFT tried 4 of the lowest paths, and a lower one may exist. Moves between sites and conformers are taken to be faster than the step. One calculator jumped between all these structures, which is the likely cause of any warning on its trajectory's energy.", "known_errors": ["Against 15 barriers of small molecules on Ru, Rh, Ir and NiAl, derived from measurements (three are those of functionals that match molecular beams, one of them RPBE), the mean absolute error was 0.41 eV (46% of the mean size) in rev-vdW-DF2, 0.50 (55%) in r²SCAN+rVV10, 0.35 (39%) in optB88-vdW and 0.16 (18%) in RPBE. On average rev-vdW-DF2 put the 7 from the gas 0.56 eV (77%) too low, the 5 splittings on the surface 0.29 eV (31%) too low and the 3 recombinations 0.28 eV (22%) too high. In rev-vdW-DF2, 29 differences between them of over 0.2 eV (0.87 on average) were 58% off, and 86% had the right sign. So rev-vdW-DF2 missed our pass mark (0.2 eV and 25%, with differences under 50% off and 85% right in sign). RPBE met it. Trends between faces are barely tested. No measured case had a halogen, a precursor or a large ligand, or was on Mo or a silicide.", "A random 162 steps were searched again on PET-MAD alone, about three times as hard and from another seed. In rev-vdW-DF2 its top was over 0.1 eV lower (about 14% of a typical barrier) in 24, and that much higher in 11. Only 10 of the lower ones were converged saddles that lead to the products, and those were at most 0.5 eV lower.", "As a test of the program alone, VASP made r²SCAN+rVV10 single points on the same structures for 1099 steps of smaller fragments without spin. Its barriers differed from our DFT code's by a mean 0.004 eV (0.6% of their mean size), and by at most 0.03."], "outcome": "The top is a saddle that was converged on DFT's forces, with a negative curvature along its mode. DFT relaxations from its two sides gave the structures before and after it. Those could stop at 0.05 eV/Å, so either may be a shelf and no true minimum.", "top_above_the_reactants_eV": {"rev-vdW-DF2": 3.4, "r²SCAN+rVV10": 3.53, "optB88-vdW": 3.48, "RPBE": 2.96, "range": "0.57 eV, 17% of their mean size (0.13 eV without RPBE)"}, "reaction_energy_eV": {"rev-vdW-DF2": -0.34, "r²SCAN+rVV10": -0.33, "optB88-vdW": -0.3, "RPBE": -0.41, "range": "0.11 eV, 32% of their mean size (0.04 eV without RPBE)", "signs": "agree"}, "rates": {"about": "By transition-state theory, at kT/h over the highest in free energy of the top and the two sides, with no tunnelling, diffusion or count of equivalent paths. Where two fragments meet, a constant is per site, and is to be multiplied by both coverages. The adsorbate's atoms vibrate harmonically on a rigid slab, with imaginary modes and those under 50 cm⁻¹ raised to that, which understates the entropy of what is loosely bound.", "°C": [200, 300, 400], "forward": {"rev-vdW-DF2_zero_point_change_to_the_top_eV": -0.1, "rev-vdW-DF2_prefactor_over_the_top_at_300_°C_per_s": "5.7e+12", "log10_rate_constant_per_s": {"rev-vdW-DF2": [-22.4, -16.3, -12.0], "r²SCAN+rVV10": [-23.8, -17.4, -12.9], "optB88-vdW": [-23.2, -17.0, -12.5], "RPBE": [-17.7, -12.4, -8.6], "range": [6.1, 5.0, 4.3], "range_without_RPBE": [1.4, 1.1, 0.9]}}, "backward": {"rev-vdW-DF2_zero_point_change_to_the_top_eV": -0.13, "rev-vdW-DF2_prefactor_over_the_top_at_300_°C_per_s": "7.2e+12", "log10_rate_constant_per_s": {"rev-vdW-DF2": [-25.6, -18.9, -14.1], "r²SCAN+rVV10": [-26.8, -19.9, -15.0], "optB88-vdW": [-26.0, -19.2, -14.4], "RPBE": [-21.6, -15.5, -11.3], "range": [5.2, 4.4, 3.7], "range_without_RPBE": [1.2, 1.0, 0.9]}}}, "in_rev-vdW-DF2": {"apart": {"NH*": "N to 3 Ti", "O*": "O to 6 Ti", "N*": "N to 6 Ti", "OH*": "O to 3 Ti"}, "along_the_path": {"before": {"eV_against_the_top_on_the_structures_mesh": -1.39, "parting_N1–H2_Å": 1.03, "forming_H2–O3_Å": 2.94, "bonded": "N to 1 Si and 2 Ti; O to 1 Si and 2 Ti"}, "top": {"eV_against_the_top_on_the_structures_mesh": 0.0, "parting_N1–H2_Å": 1.41, "forming_H2–O3_Å": 1.16, "bonded": "N to 1 Si and 2 Ti; H to 1 Ti; O to 1 Si and 2 Ti"}, "after": {"eV_against_the_top_on_the_structures_mesh": -0.27, "parting_N1–H2_Å": 3.14, "forming_H2–O3_Å": 0.98, "bonded": "N to 1 Si and 2 Ti; O to 1 Si and 2 Ti"}}, "at_the_top": {"bonds_to_the_slab_Å": {"N1–Si(s)": [1.83], "N1–Ti(s)": [1.93, 1.99], "H2–Ti(s)": [2.04], "O3–Si(s)": [1.95], "O3–Ti(s)": [2.0, 2.24]}, "own_bonds_Å": {"H2–O3": 1.16}, "bader_charge_e": -2.5, "bader_charges_e": {"N1": -1.72, "H2": 0.56, "O3": -1.34}, "work_function_eV": {"clean": 4.54, "with_it": 4.61}, "d_band_centre_of_the_bonded_atoms_when_clean_eV": 0.95, "moment_of_the_cell_μB": {"clean": 2.07, "with_it": 1.11}, "largest_move_of_a_slab_atom_Å": 0.13, "wavenumbers_cm-1": "1079i 242 301 440 467 496 663 989 1418", "structure_Å": "N1 0.00 0.00 0.88; H2 -0.74 1.11 1.35; O3 -1.27 2.10 1.09; Ti(s) -1.11 -1.21 -0.12; Ti(s) 0.48 1.60 -0.20; Si(s) 1.42 -0.77 0.02; Ti(s) -2.77 1.66 -0.15; Si(s) -1.10 3.65 -0.07"}}, "doubts": ["Some of these results are doubtful; see the notes after them."], "notes_on_the_results": {"doubts": ["NH* has no spin in r²SCAN+rVV10, which would make the slab a stronger magnet. Its energy includes rev-vdW-DF2's change with spin less the clean slab's, of -0.02 eV.", "NH* had the program's warning on its electronic state: unconfirmed state.", "O* has no spin in r²SCAN+rVV10, which would make the slab a stronger magnet. Its energy includes rev-vdW-DF2's change with spin less the clean slab's, of -0.02 eV.", "O* had the program's warning on its electronic state: unconfirmed state.", "O* has an atom of O sunk below the slab's outer ones, and lies 0.24 eV in rev-vdW-DF2 under its lowest pose without that. Sites under a face weren't sought, so another face's or fragment's may have been missed.", "N* has no spin in r²SCAN+rVV10, which would make the slab a stronger magnet. Its energy includes rev-vdW-DF2's change with spin less the clean slab's, of -0.01 eV.", "N* had the program's warning on its electronic state: unconfirmed state.", "N* has an atom of N sunk below the slab's outer ones, and lies 1.59 eV in rev-vdW-DF2 under its lowest pose without that. Sites under a face weren't sought, so another face's or fragment's may have been missed.", "OH* has no spin in r²SCAN+rVV10, which would make the slab a stronger magnet. Its energy includes rev-vdW-DF2's change with spin less the clean slab's, of -0.04 eV.", "OH* had the program's warning on its electronic state: unconfirmed state.", "The top has no spin in r²SCAN+rVV10, which would make the slab a stronger magnet. Its energy includes rev-vdW-DF2's change with spin less the clean slab's, of 0.00 eV.", "The top had the program's warning on its electronic state: unconfirmed state."]}, "run_times": ["a search for a fragment's poses with the learned potential PET-MAD (92 atoms): 105 s on 16 vCPUs (AMD EPYC).", "a search for a step's saddles with the learned potential PET-MAD (93 atoms): 635 s on 16 vCPUs (Intel Xeon).", "rev-vdW-DF2 search for a saddle and its ends in our DFT code, with the learned potential PET-MAD choosing the steps, 2 runs (93 atoms): 1,634 to 4,729 s each on 16 vCPUs (AMD EPYC, Intel Xeon).", "rev-vdW-DF2 relaxation of a slab in our DFT code (90 atoms): 360 s on 16 vCPUs (AMD EPYC).", "rev-vdW-DF2 single point on a slab in our DFT code, with a search for lower electronic states, 5 runs (90 to 93 atoms): 38 to 9,352 s each on 16 vCPUs (AMD EPYC, Intel Xeon).", "r²SCAN+rVV10 single point on a slab in our DFT code, with a search for lower electronic states, 2 runs (90 to 93 atoms): 165 to 334 s each on 16 vCPUs (AMD EPYC, Intel Xeon).", "optB88-vdW single point on a slab in our DFT code, with a search for lower electronic states, 2 runs (90 to 93 atoms): 889 to 3,008 s each on 16 vCPUs (AMD EPYC, Intel Xeon).", "RPBE single point on a slab in our DFT code, with a search for lower electronic states, 2 runs (90 to 93 atoms): 1,151 to 1,175 s each on 16 vCPUs (AMD EPYC).", "searches for saddles and their ends with a learned potential, and not DFT (93 atoms): 15 s on one shared H100.", "rev-vdW-DF2 force constants of an adsorbate by finite differences in our DFT code (93 atoms): 1,069 s on 16 vCPUs (AMD EPYC)."]}